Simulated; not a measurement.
{"formula": "C11H13NO", "space_group": "P2_1", "property": "relaxed structure and formation energy", "method": {"name": "r²SCAN+rVV10", "program": "dft", "known_error": "On molecular and organic crystals with hydrogen in our tests, none with a Hubbard U, it put 14 formation energies 0.1 eV per atom below their measured enthalpies, and made volumes 5% too small, on average. Its competing phases and elements may have used any of our builds. Put on one zero, their energies agreed within 0.13 meV per atom in nine of ten, but about one magnetic run in fifty ended in another state."}, "notes": ["A learned potential took the relaxation's first steps, and DFT finished it. No distortion of lower symmetry was looked for, except any that an order of spins or orbitals brings, so the crystal may be unstable against one.", "The hull is built from a list of measured and predicted phases of these elements, in the same method. Most of those were relaxed by a learned potential and then loosely by DFT, which in a few left the potential's cell as it was.", "The formation energy leaves out zero-point energy, which matters with so much hydrogen.", "The cohesive energy is relative to free atoms, and not to free molecules.", "An organic compound can lie far above the hull and still keep, since its bonds change only over high barriers.", "The groups are judged by their atoms' distances, and leave out bonds to metals.", "A label such as C1 counts that element's sites, in the structure's order.", "The formation energy is relative to graphite, H₂ molecules, O₂ molecules and N₂ molecules.", "Our list of phases has no other structure of this formula, so none was compared.", "In a crystal of molecules, the gap in r²SCAN+rVV10 was typically 35 to 45% narrower than by G₀W₀ in our tests."], "values": {"formation_energy_eV_per_atom": -0.16, "energy_above_hull_meV_per_atom": 121, "cohesive_energy_eV_per_atom": 4.88, "band_gap_eV": 3.79, "gap_is_direct": false, "least_direct_gap_eV": 3.85, "density_g_per_cm3": 1.31, "volume_Å3_per_atom": 8.53, "magnetic_order": "none", "covalent_groups_of_non_metals_per_formula_unit": {"C11H13NO": 1}, "dimensions_of_bonding": 0, "is_polar": true, "nearest_neighbours_Å": {"C–H": 1.08, "C–O": 1.23, "C–N": 1.36, "C–C": 1.39}, "neighbours": {"C1 and C7": "3 C at 1.39 to 1.50 Å", "C2, C5, C9 and C10": "1 H at 1.08 to 1.09 Å and 2 C at 1.39 to 1.40 Å (C–C–C 118 to 122°)", "C3 and C11": "3 H at 1.09 Å and 1 C at 1.52 Å", "C4": "1 H at 1.09 Å, 1 N at 1.46 Å and 2 C at 1.52 Å", "C6": "1 O at 1.23 Å, 1 N at 1.36 Å and 1 C at 1.47 Å", "C8": "2 H at 1.10 Å (107° apart), 1 N at 1.46 Å and 1 C at 1.50 Å (N–C–C 102°)", "H1, H2, H3, H4, H5, H6, H7, H8, H9, H10, H11, H12 and H13": "1 C at 1.08 to 1.10 Å", "O": "1 C at 1.23 Å", "N": "3 C (1 at 1.36 and 2 at 1.46 Å)"}, "lowest_mixture_of_other_formulas": [{"formula": "CH4", "space_group": "I-43m", "share_of_atoms": 0.385, "formation_energy_eV_per_atom": -0.258, "structure_is_from": "the Materials Project"}, {"formula": "C", "share_of_atoms": 0.346}, {"formula": "NH3·H2O", "space_group": "Pbca", "share_of_atoms": 0.269, "formation_energy_eV_per_atom": -0.675}], "energy_above_that_mixture_meV_per_atom": 121}, "structure": {"cell": {"a": 6.246, "b": 8.293, "c": 8.93, "beta": 106.58}, "sites": [["C", "2a", 0.0175, 0, 0.1821], ["C", "2a", 0.0425, 0.9086, 0.0581], ["C", "2a", 0.0775, 0.1043, 0.6816], ["C", "2a", 0.1341, 0.2162, 0.5628], ["C", "2a", 0.1444, 0.3867, 0.0699], ["C", "2a", 0.1667, 0.659, 0.6784], ["C", "2a", 0.189, 0.5677, 0.8237], ["C", "2a", 0.1834, 0.0447, 0.3337], ["C", "2a", 0.3518, 0.4532, 0.0746], ["C", "2a", 0.3761, 0.5456, 0.9506], ["C", "2a", 0.3814, 0.2544, 0.6019], ["H", "2a", 0.0423, 0.329, 0.5586], ["H", "2a", 0.1031, 0.5879, 0.3459], ["H", "2a", 0.1289, 0.3175, 0.1691], ["H", "2a", 0.1366, 0.1554, 0.7989], ["H", "2a", 0.1557, -0.0133, 0.6809], ["H", "2a", 0.2011, 0.8541, 0.0598], ["H", "2a", 0.2434, 0.9386, 0.4073], ["H", "2a", 0.3307, 0.1074, 0.3187], ["H", "2a", 0.4161, 0.3341, 0.5146], ["H", "2a", 0.4347, 0.3133, 0.7158], ["H", "2a", 0.4819, 0.1455, 0.6074], ["H", "2a", 0.4928, 0.4301, 0.1757], ["H", "2a", 0.4652, 0.0999, 0.048], ["O", "2a", 0.3129, 0.732, 0.6375], ["N", "2a", 0.0525, 0.1492, 0.4055]], "relaxed_in": "r²SCAN+rVV10", "before_relaxation": {"source": "a measured one from the Crystallography Open Database", "space_group": "P2_1", "cell": {"a": 6.215, "b": 8.768, "c": 8.969, "beta": 106.14}, "sites": [["C", "2a", 0.0221, 0, 0.1882], ["C", "2a", 0.0491, 0.9053, 0.0708], ["C", "2a", 0.0737, 0.1007, 0.6785], ["C", "2a", 0.1279, 0.2111, 0.5633], ["C", "2a", 0.1358, 0.3808, 0.0562], ["C", "2a", 0.1648, 0.6604, 0.6816], ["C", "2a", 0.1829, 0.5679, 0.8228], ["C", "2a", 0.1864, 0.0466, 0.3385], ["C", "2a", 0.342, 0.4483, 0.0664], ["C", "2a", 0.3685, 0.5443, 0.9496], ["C", "2a", 0.3742, 0.2529, 0.6047], ["H", "2a", 0.039, 0.3033, 0.5605], ["H", "2a", 0.0888, 0.5864, 0.3467], ["H", "2a", 0.1209, 0.3164, 0.1379], ["H", "2a", 0.1292, 0.1421, 0.7837], ["H", "2a", 0.1459, 0.0023, 0.6727], ["H", "2a", 0.1893, 0.8586, 0.0769], ["H", "2a", 0.237, 0.9565, 0.4043], ["H", "2a", 0.319, 0.101, 0.3256], ["H", "2a", 0.4001, 0.324, 0.5271], ["H", "2a", 0.4181, 0.3013, 0.7073], ["H", "2a", 0.4636, 0.1605, 0.6066], ["H", "2a", 0.4657, 0.4286, 0.154], ["H", "2a", 0.492, 0.092, 0.044], ["O", "2a", 0.3128, 0.7335, 0.6467], ["N", "2a", 0.0519, 0.1488, 0.4056]]}}, "measured": ["Measured at 121 K: a = 6.215 Å, b = 8.768 Å, c = 8.969 Å and β = 106.14° (Acta Crystallographica C, 2016; COD 2020522). The relaxed volume is 5.6% smaller. In the measured cell, the relaxed fractional coordinates put every atom but H within 0.13 Å of its measured place, and every H within 0.27 Å. A measured place of H is often rough, above all where it was found with X-rays, which hardly see H and put it too near the atom that it is bonded to."], "notes_on_the_results": {"notes": ["Its volume ends 6% smaller than in the measured structure from which it began. The calculation leaves out thermal and zero-point expansion.", "The strongest bonds, judged by their lengths, form separate C₁₁H₁₃ON groups, and the shortest contact between those is H–H at 2.10 Å. Between atoms other than H it is C–O at 3.25 Å.", "No moments survive from a start with parallel spins.", "The band gap is indirect, from Γ to the zone-boundary point k = (0.5, 0, −0.5). The least direct gap lies at Γ. Here k is in the reciprocal axes of the conventional cell."]}, "run_times": {"relaxation_and_ground_state": ["The learned potential PET-MAD, first guess at the structure, which DFT may not use (52 atoms): 31 s on 4 vCPUs (AMD EPYC).", "r²SCAN+rVV10 single point (52 atoms, 24 k-points, spin-polarised): 17 s on 16 vCPUs (AMD EPYC).", "r²SCAN+rVV10 relaxation, 3 runs (52 atoms): from 9 s (24 k-points, 2 steps) to 35 s (24 k-points, 13 steps) on 16 vCPUs (AMD EPYC), summing to 69 s.", "r²SCAN+rVV10 single point with band energies, 2 runs (52 atoms, 24 k-points): 14 s (bands at 28 k-points) and 30 s (bands at 96 k-points) on 16 vCPUs (AMD EPYC).", "Together these used 37 vCPU-minutes."]}}